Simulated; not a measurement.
{"formula": "Ba2ZnGe", "space_group": "P2_1/m", "property": "orbital make-up of the electronic states", "method": {"name": "r²SCAN, with Löwdin's projections of the states", "program": "our DFT code", "known_error": "In our tests on 61 crystals, our DFT code and VASP agreed within 0.05 eV on a centre and 1 point on a share nine times in ten, but another choice of orbitals often changes a share by 10 to 60% of itself, and typically moves a centre by 0.1 eV, or by 0.3 for an early metal's d and 0.7 for a metal's p."}, "notes": ["Our DFT code projects the states on free atoms' orbitals, made orthogonal by Löwdin's method, and our own script averages over energy, so counts and shares are approximate.", "A shell's centre is the mean energy of the middle 80% of its filled states, over all its element's atoms, and its marks are the means around their 10% and 90% points. Its count includes its share of the bonds, so a formally empty shell has one too.", "In our tests against measurement (in arXiv:1505.05245 and arXiv:2007.11150), r²SCAN put the d states of Zn and Cd 1.6 to 3.2 eV too high.", "Energies are from the Fermi level, and states are counted down to −17 eV. A shell may have gaps between its marks, so its centre is a mean and needn't be a level. Weight in a distant band can pull a mark far out, and the centre too.", "Densities of states are of both spins, and are converged to about 5%, except beside narrow peaks and in dips. Those at the Fermi level are averaged over about 0.1 eV, so beside a steep edge they take in its tail.", "The rest of the states lies in shells that aren't named, such as most elements' outer s, or in no orbital, as between the atoms. Most metals' empty p shells aren't projected on, so their neighbours' counts and shares take in part of that weight.", "The empty d shell of Ba is projected on for the shares, and not for the counts.", "The d shell of Ba is wide enough to take in part of the neighbours' states, so its weight at the Fermi level can be too high.", "These states are calculated without spin–orbit coupling, which would split Ba 5p."], "structure": {"cell": {"a": 6.984, "b": 4.553, "c": 9.301, "beta": 109.77}, "sites": [["Ba", "2e", 0.2131, 0.25, 0.4241], ["Ba", "2e", 0.2262, 0.25, 0.9338], ["Zn", "2e", 0.6021, 0.25, 0.7732], ["Ge", "2e", 0.6272, 0.25, 0.2847]], "relaxed_in": "r²SCAN", "starting_structure": "a calculated one from the Alexandria database"}, "values": {"filled_shells": {"Ba 5p": {"electrons_per_atom": 6.0, "centre_eV": -14.24, "lower_mark_eV": -14.5, "upper_mark_eV": -14.1}, "Zn 3d": {"electrons_per_atom": 10.0, "centre_eV": -7.35, "lower_mark_eV": -7.5, "upper_mark_eV": -7.1}, "Ge 4s": {"electrons_per_atom": 1.8, "centre_eV": -7.81, "lower_mark_eV": -8.4, "upper_mark_eV": -4.8}, "Ge 4p": {"electrons_per_atom": 4.3, "centre_eV": -1.48, "lower_mark_eV": -4.1, "upper_mark_eV": -0.5}}, "states_at_the_fermi_level_per_eV_per_atom": 0.21, "mean_states_per_eV_per_atom_in_ranges_from_the_fermi_level": {"−1.5 to 0 eV": 0.72, "−0.3 to 0 eV": 0.21, "0 to 0.3 eV": 0.75, "0 to 1.5 eV": 0.88}, "shares_at_the_fermi_level_percent": {"Ba 5d": 58, "Ge 4p": 20, "Ge 4s": 1, "the rest": 21}, "states_at_the_fermi_level_per_eV_per_atom_of_its_element": {"Ba 5d": 0.25, "Zn 3d": 0.002, "Ge 4s": 0.008, "Ge 4p": 0.17}}, "ground_state": {"method": "r²SCAN", "program": "our DFT code", "energy_above_hull_meV_per_atom": 72, "magnetic_order": "none"}, "notes_on_the_results": {"notes": ["Within 1.5 eV of the Fermi level the density of states, per eV and atom and averaged over about 0.1 eV, is highest (1.30) at +1.05 eV. It stays above half of that from +0.12 to +1.43 eV. Within 1.5 eV of the Fermi level it is lowest (0.16) at −0.10 eV."]}, "run_times": {"this_property": ["Our DFT code, r²SCAN single point with density of states, 2 runs (8 atoms, 192 k-points, 1,200-point k-mesh for the density of states): 39 to 43 s each on 16 vCPUs (AMD EPYC).", "Of these, the runs added for the analysis of the shells (methods run: r²SCAN) used 10 vCPU-minutes.", "Of these, the runs added for the analysis of the Fermi level (methods run: r²SCAN) used 11 vCPU-minutes.", "A calculation may also rest on runs that weren't added for it."]}}